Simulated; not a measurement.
{"formula": "ErCuP2", "space_group": "Pnma", "property": "orbital make-up of the electronic states", "method": {"name": "r²SCAN, with Löwdin's projections of the states", "program": "our DFT code", "known_error": "In our tests on 61 crystals, our DFT code and VASP agreed within 0.05 eV on a centre and 1 point on a share nine times in ten, but another choice of orbitals often changes a share by 10 to 60% of itself, and typically moves a centre by 0.1 eV, or by 0.3 for an early metal's d and 0.7 for a metal's p."}, "notes": ["Our DFT code projects the states on free atoms' orbitals, made orthogonal by Löwdin's method, and our own script averages over energy, so counts and shares are approximate.", "A shell's centre is the mean energy of the middle 80% of its filled states, over all its element's atoms, and its marks are the means around their 10% and 90% points. Its count includes its share of the bonds, so a formally empty shell has one too.", "Energies are from the Fermi level, and states are counted down to −12 eV, or −17 for Er 5d and P 3p. A shell may have gaps between its marks, so its centre is a mean and needn't be a level. Weight in a distant band can pull a mark far out, and the centre too.", "Densities of states are of both spins, and are converged to about 5%, except beside narrow peaks and in dips. Those at the Fermi level are averaged over about 0.1 eV, so beside a steep edge they take in its tail.", "The rest of the states lies in shells that aren't named, such as most elements' outer s, or in no orbital, as between the atoms. Most metals' empty p shells aren't projected on, so their neighbours' counts and shares take in part of that weight.", "The d shell of Er is wide enough to take in part of the neighbours' states, so its weight in the filled states and at the Fermi level can be too high.", "The remaining notes are on the crystal's structure and ground state.", "Er is calculated as trivalent, with its 4f electrons held in the core, so their moment and levels are left out. Its PAW file is pslibrary's, regenerated with an added f projector that was set by agreement with VASP."], "caution": "The crystal's structure or ground state is in some doubt; see the notes after the results.", "structure": {"cell": {"a": 19.309, "b": 3.689, "c": 3.72}, "sites": [["Er", "4c", 0.1171, 0.25, 0.2187], ["Cu", "4c", 0.2501, 0.25, 0.7187], ["P", "4c", 0.0017, 0.25, 0.693], ["P", "4c", 0.3282, 0.25, 0.219]], "relaxed_in": "r²SCAN", "starting_structure": "a calculated one from the Materials Project"}, "values": {"filled_shells": {"Er 5d": {"electrons_per_atom": 2.2, "centre_eV": null, "lower_mark_eV": null, "upper_mark_eV": -1.0}, "Cu 3d": {"electrons_per_atom": 9.7, "centre_eV": -3.45, "lower_mark_eV": -4.9, "upper_mark_eV": -1.8}, "P 3p": {"electrons_per_atom": 3.8, "centre_eV": -3.86, "lower_mark_eV": -7.1, "upper_mark_eV": -1.1}}, "states_at_the_fermi_level_per_eV_per_atom": 0.12, "mean_states_per_eV_per_atom_in_ranges_from_the_fermi_level": {"−1.5 to 0 eV": 0.39, "−0.3 to 0 eV": 0.13, "0 to 0.3 eV": 0.12, "0 to 1.5 eV": 0.18}, "shares_at_the_fermi_level_percent": {"P 3p": 54, "Er 5d": 20, "Cu 3d": 14, "the rest": 11}, "states_at_the_fermi_level_per_eV_per_atom_of_its_element": {"Er 5d": 0.099, "Cu 3d": 0.071, "P 3p": 0.13}}, "ground_state": {"method": "r²SCAN", "program": "our DFT code", "energy_above_hull_meV_per_atom": 12, "magnetic_order_without_4f_moments": "none"}, "notes_on_the_results": {"notes": ["Part of Er 5d lies far down, among the s bands, which pull its lower mark down to −10.5 eV, and can pull its centre too, which comes out at −3.82 eV, so neither is given as a value.", "Within 1.5 eV of the Fermi level the density of states, per eV and atom and averaged over about 0.1 eV, is highest (0.64) at −1.40 eV. Within 1.5 eV of the Fermi level it is lowest (0.11) at +0.05 eV.", "The remaining notes are on the crystal's structure and ground state.", "Only estimates put some other structures of this formula higher, so one may still be lower. They rest partly on a stored DFT result in VASP's r²SCAN, shifted by a fit to the scale of our DFT code's r²SCAN, and partly on a structure that a learned potential relaxed, and DFT didn't."]}, "run_times": {"this_property": ["Our DFT code, r²SCAN single point with density of states (16 atoms, 300 k-points, 1,296-point k-mesh for the density of states): 61 s on 16 vCPUs (AMD EPYC)."]}}